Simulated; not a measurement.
{"formula": "Rh3Ga2Al", "space_group": "P4/mmm", "property": "plasma frequency and Fermi velocity", "method": {"name": "r²SCAN", "program": "The DFT code and BoltzTraP2 26.3.1", "known_error": "In our tests on 28 metals, its plasma frequencies missed the measured ones by 13% in the median and were mostly too high, most of all in the magnets Fe and FeSn, at 1.7 and 2.6 times the measured."}, "notes": ["BoltzTraP2 interpolated the bands from 11264 irreducible k-points. The sums over the Fermi surface are at 300 K, without spin–orbit coupling. The plasma frequency is Drude's, unscreened. All electrons are taken to have one mean free path λ, which isn't calculated. Correlations that make electrons heavier are left out."], "structure": {"cell": {"a": 2.993, "c": 8.98}, "sites": [["Rh", "1a", 0, 0, 0], ["Rh", "2g", 0, 0, 0.3345], ["Ga", "2h", 0.5, 0.5, 0.1678], ["Al", "1d", 0.5, 0.5, 0.5]], "relaxed_in": "r²SCAN", "starting_structure": "a calculated one from the Alexandria database"}, "values": {"plasma_frequency_eV": 4.75, "rms_fermi_velocity_1e5_m_per_s": 6.5, "resistivity_times_mean_free_path_1e-16_ohm_m2": 16.5, "lowest_plasma_frequency_eV": 4.61, "highest_plasma_frequency_eV": 4.82, "resistivity_times_mean_free_path_along_best_axis_1e-16_ohm_m2": 16.2, "resistivity_times_mean_free_path_along_worst_axis_1e-16_ohm_m2": 17.2}, "ground_state": {"method": "r²SCAN", "program": "dft", "energy_above_hull_meV_per_atom": 1, "magnetic_order": "none"}, "notes_on_the_results": {"notes": ["The plasma frequency is 4.82 eV in the ab plane and 4.61 along c, with a root mean square of 4.75. On their own k-mesh, these sums have 0.27 states per eV and atom at the Fermi level.", "The resistivity times λ is 16.2 × 10⁻¹⁶ Ω m² in the ab plane and 17.2 along c, with a harmonic mean of 16.5."]}, "run_times": {"this_property": ["r²SCAN single point with band energies, 7 runs (6 atoms, 486 k-points): from 12 s (bands at 105 k-points) to 19 s (bands at 320 k-points) on 4 vCPUs (AMD EPYC), summing to 1.8 min.", "r²SCAN single point with band energies, 11 runs (6 atoms, 486 k-points): from 10 s (bands at 576 k-points) to 22 s (bands at 1,877 k-points) on 16 vCPUs (AMD EPYC), summing to 3.0 min.", "BoltzTraP2, band interpolation and Boltzmann transport, 4 runs (6 atoms, 5 bands): from 9 s (234 irreducible k-points) to 33 s (1,496 irreducible k-points) on 4 vCPUs (AMD EPYC), summing to 70 s.", "BoltzTraP2, band interpolation and Boltzmann transport, 2 runs (6 atoms, 5 bands): 1.9 min (4,140 irreducible k-points) and 12 min (11,264 irreducible k-points) on 32 vCPUs.", "Together these used 8.4 vCPU-hours."]}}